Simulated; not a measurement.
{"material": "amorphous La₈₃Zr₁₇ oxide", "nominal_atomic_percent": {"La": 32.11, "O": 61.32, "Zr": 6.58}, "how_its_cells_were_made": "The learned potential PET-MAD-S 1.6 cooled 6 melts of about 100 atoms (starting temperature 3400 to 4200 K) at 75 to 92 K/ps, with its pressure corrected to DFT's, to 45% of their starting temperature, and then to 300 K in a few ps. VASP, in r²SCAN+rVV10 without spin, then relaxed each glass's atoms and volume at 0 K. Springs kept the hot anions from pairing. So fast a quench leaves more disorder than a real glass has, and the composition may really crystallise or unmix.", "cell": "Number 1 of 6. One cell's values scatter about the glass's.", "atoms_in_the_cell": {"La": 32, "O": 62, "Zr": 7}, "structure": {"method": "A learned potential's quench, last relaxed in r²SCAN+rVV10 by our DFT code.", "cubic_cell_side_angstrom": 11.77, "positions_angstrom": {"La": [[5.03, 5.98, 9.22], [2.2, 2.99, 2.5], [4.52, 7.35, 5.81], [4.08, 9.65, 8.34], [6.63, 9.06, 3.44], [9.28, 5.0, 7.79], [0.12, 6.14, 3.01], [10.71, 7.07, 10.25], [10.39, 9.31, 1.36], [4.07, 0.03, 1.73], [4.06, 0.22, 5.49], [9.16, 10.31, 9.87], [7.64, 0.77, 1.08], [10.89, 3.18, 11.56], [2.99, 4.51, 5.71], [0.21, 2.44, 6.27], [10.14, 2.9, 3.1], [0.35, 11.45, 3.66], [2.17, 8.91, 11.22], [2.48, 8.71, 2.99], [5.93, 9.41, 11.64], [0.69, 7.63, 6.36], [0.69, 0.25, 11.5], [2.83, 1.75, 8.47], [6.13, 3.13, 7.16], [8.43, 6.14, 1.34], [8.54, 0.55, 5.47], [4.88, 6.03, 2.01], [5.98, 2.9, 3.63], [0.48, 10.89, 7.79], [4.62, 2.9, 11.48], [7.48, 8.78, 7.25]], "O": [[6.36, 1.39, 5.43], [9.86, 11.46, 7.85], [5.57, 7.76, 7.93], [10.73, 1.27, 4.72], [10.13, 0.84, 10.74], [9.12, 8.19, 8.84], [6.86, 7.39, 5.33], [6.93, 5.3, 3.12], [8.22, 9.98, 5.32], [3.76, 9.55, 1.06], [11.38, 9.82, 5.79], [8.9, 3.55, 0.81], [2.02, 9.17, 7.36], [0.57, 4.47, 1.35], [8.2, 1.73, 3.27], [3.82, 1.61, 3.56], [6.74, 10.33, 9.25], [8.37, 10.23, 0.27], [2.04, 10.98, 9.8], [2.0, 6.82, 4.66], [9.76, 5.23, 3.36], [9.86, 2.78, 7.06], [4.97, 2.44, 9.21], [8.88, 5.75, 10.82], [1.75, 0.57, 6.45], [6.55, 7.69, 1.32], [9.73, 7.17, 5.71], [4.6, 7.83, 3.49], [8.76, 7.91, 3.19], [0.13, 1.46, 8.67], [0.85, 10.42, 1.37], [11.2, 9.45, 10.75], [2.07, 7.02, 1.27], [11.48, 6.07, 8.02], [2.69, 10.85, 3.74], [7.68, 1.28, 8.24], [1.43, 6.95, 10.29], [2.59, 6.38, 7.45], [2.62, 1.58, 0.41], [3.07, 4.75, 10.09], [10.63, 7.05, 0.93], [4.58, 0.12, 8.09], [3.32, 4.45, 1.0], [9.98, 10.62, 3.28], [7.09, 2.04, 10.83], [0.82, 3.8, 4.33], [6.09, 4.88, 11.56], [11.74, 1.61, 1.84], [4.98, 9.68, 6.02], [7.12, 4.67, 8.85], [9.5, 3.42, 9.64], [4.27, 8.22, 10.32], [7.97, 4.57, 5.89], [4.95, 5.13, 6.9], [4.11, 4.5, 3.68], [11.67, 8.44, 3.46], [5.38, 0.02, 11.24], [0.35, 4.68, 10.45], [3.91, 2.48, 6.49], [5.7, 2.02, 1.58], [6.21, 10.92, 2.15], [1.67, 3.7, 7.63]], "Zr": [[9.79, 1.56, 8.74], [7.73, 3.99, 10.7], [8.22, 6.05, 4.61], [6.12, 0.59, 9.41], [1.83, 5.43, 0.01], [1.51, 5.34, 8.77], [9.92, 9.0, 4.61]]}}, "density": {"method": "The volume that VASP's r²SCAN+rVV10 gave after the learned potential's quench.", "known_error": "It was 4% from the measured density (root mean square) in 45 oxide glasses and dense films.", "g_per_cm3": 6.19}, "thermal_conductivity": {"method": "Calculated by the harmonic theory of Allen and Feldman, in r²SCAN+rVV10 without spin, by our plane-wave PAW DFT code. That relaxed the cell's atoms again at its volume, to 0.003 eV/Å, and found its force constants by perturbation theory, at 500 eV and Γ. They were interpolated to 4×4×4 wavevectors, with the long-ranged forces of the Born charges. A mode's diffusivity sums its couplings to the others by the heat flux, and we gave that sum's delta function a Gaussian's standard deviation of 0.83 meV, which is four spacings of the lower half of the modes. The modes have Bose–Einstein statistics, and the structure is frozen at every temperature. Anharmonicity, the long free paths of sound waves, any electrons' heat and a film's interfaces are left out.", "known_error": "It usually reads low, and it failed its check on films. For about 55 bulk oxide glasses at room temperature, it gave a median 0.8 of the measured value, and 0.65 to 1.1 for eight in ten. About a quarter of those were measured as diffusivities, which we multiplied by our own heat capacities. For 19 oxide and nitride films the median was 0.8 too, but that range was 0.5 to 1.6, and it predicted the changes between one laboratory's films no better than assuming none. In–Zn and In–Ga–Zn oxides read 0.45 to 0.75, and no oxide of Hf or Zr could be checked. Other temperatures are nearly unchecked, and the cold values can be much lower still, as Si₃N₄'s was at 100 K.", "at_300_k_w_per_m_k": 0.742, "along_x_y_and_z_at_300_k_w_per_m_k": [0.749, 0.728, 0.749], "by_temperature_w_per_m_k": {"100 K": 0.427, "150 K": 0.564, "200 K": 0.651, "250 K": 0.706, "300 K": 0.742, "400 K": 0.783, "500 K": 0.805, "600 K": 0.817}}, "dielectric_response": {"method": "Perturbation theory in r²SCAN+rVV10 by our DFT code, on a shifted 2×2×2 mesh, with the ions' part from the harmonic modes at Γ. One soft mode can dominate that part in a cell.", "known_error": "These weren't themselves checked against measurements. In 356 oxide cells both constants were a median 2% above those of a method in VASP, whose static constant erred by about 25% against measured oxides. That one was 1.6 to 1.8 times too high for five of nine films with much La or Zr, and only 0.4 to 0.6 of the four highest measured constants, those of Nb₂O₅, SrTa₂O₆, LaLuO₃ and a bismuth borate.", "electronic_dielectric_constant": 4.4, "static_dielectric_constant": 29.9, "mean_born_charges_e": {"La": 4.1, "O": -2.67, "Zr": 4.94}}, "run_times": ["r²SCAN+rVV10 relaxation, perturbation theory with a field and Allen–Feldman sums in our DFT code (101 atoms): 721 s on 16 vCPUs (AMD EPYC)."]}